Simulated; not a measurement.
{"formula": "CsPb2Br5", "space_group": "I4/mcm", "property": "the elastic constants, and the bulk, shear and Young's moduli", "method": {"name": "small strains, starting from the crystal as relaxed in r²SCAN", "program": "VASP 6.6.1", "run_in": "r²SCAN", "as_run": ["VASP strained the relaxed crystal, in r²SCAN."], "by_quantity": ["bulk modulus: r²SCAN, Hill's mean"], "in_general": "The cell is strained slightly along each independent direction, its atoms are relaxed, and the elastic constants are read from the stresses, in the ground state's own method and magnetic order. The moduli are Hill's means for a dense polycrystal at 0 K. They say how a perfect crystal gives at first, and nothing of when it yields or breaks. Our DFT code, VASP or ABINIT gives the forces and stresses, and our own scripts fit the constants to them. Outside our DFT code they also relax the atoms, and they correct VASP's stress for its cutoff."}, "notes": ["VASP strained the relaxed crystal, in r²SCAN."], "values": {"bulk_modulus_in_GPa": 15, "shear_modulus_in_GPa": 9, "Young's_modulus_in_GPa": 22}, "structure": {"cell": {"a": 8.527, "c": 15.536}, "sites": [["Cs", "4a", 0, 0, 0.25], ["Pb", "8h", 0.168, 0.668, 0], ["Br", "4c", 0, 0, 0], ["Br", "16l", 0.1539, 0.6539, 0.3731]], "relaxed_in": "r²SCAN", "starting_structure": "a calculated one from the Materials Project"}, "notes_on_the_results": {"notes": ["Elastic constants in GPa (atoms relaxed under strains of about 1%, x along a and y in the plane of a and b): C₁₁ = 32.0, C₁₂ = 19.2, C₁₃ = 7.8, C₃₃ = 15.5, C₄₄ = 8.7, C₆₆ = 15.6.", "A polycrystal, by Hill's mean: bulk modulus 14.9 GPa, shear modulus 9.0 GPa, Young's modulus 22.4 GPa, Poisson's ratio 0.25."]}, "run_times": {"this_calculation": ["The learned potential PET-OMat, finite-difference Hessian to precondition DFT's relaxation, 5 runs (16 atoms): 13 to 16 s each on 4 vCPUs (Intel Xeon), summing to 71 s.", "VASP, r²SCAN relaxation in a fixed cell for the elastic constants, 5 runs (16 atoms, 32 k-points): from 4.5 min (2 steps) to 9.6 min (3 steps) on 16 vCPUs (AMD EPYC), summing to 36 min.", "Together these used 9.8 vCPU-hours."]}}